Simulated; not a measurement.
{"formula": "NaZnZr2F11", "space_group": "C2/m", "property": "quasiparticle band gap", "method": {"name": "G₀W₀ from r²SCAN, without phonons or spin–orbit coupling, but for the values that name the coupling", "program": "dft", "known_error": "We have no test on such halides, and in our tests on 47 oxides of early transition metals G₀W₀ from r²SCAN was 0.3 eV wider than the measured band gaps on average, and 1.2 above the edges of absorption."}, "notes": ["For the gap with spin–orbit coupling, each band edge is moved as the coupling moves it in r²SCAN.", "Excitons absorb light below this gap: in our calculations on halides by 0.1 eV in a network with a narrow gap, as in PbI₂, and by 0.5 to 2.3 eV where the gap is wide or the complexes are separate, as in NaCl, LiF and Cs₂TiBr₆.", "The DFT code gives the quasiparticle levels, and our own scripts extrapolate them in plane waves and k-points and interpolate them onto a denser mesh of k-points.", "Coordinates of k are in the reciprocal axes of the conventional cell."], "structure": {"cell": {"a": 9.111, "b": 6.712, "c": 7.77, "beta": 116.36}, "sites": [["Na", "2a", 0, 0, 0], ["Zn", "2c", 0, 0, 0.5], ["Zr", "4i", 0.4935, 0, 0.764], ["F", "2d", 0, 0.5, 0.5], ["F", "4g", 0, 0.3277, 0], ["F", "4i", 0.2456, 0, 0.6506], ["F", "4i", 0.2673, 0, 0.1068], ["F", "8j", 0.0171, 0.2043, 0.3133]], "relaxed_in": "r²SCAN", "starting_structure": "a measured one from the Crystallography Open Database"}, "values": {"band_gap_eV": 10.58, "gap_type": "indirect, but nearly direct", "valence_top_at": "zone-boundary point k = (1, 0, −0.5)", "conduction_bottom_at": "zone-boundary point k = (1, 0, 0)", "least_direct_gap_eV": 10.63, "least_direct_gap_at": "zone-boundary point k = (1, 0, 0)", "numerical_error_eV": 0.1, "quasiparticle_weight_at_valence_top": 0.8, "quasiparticle_weight_at_conduction_bottom": 0.84, "gap_between_the_same_states_in_r²SCAN_eV": 6.41, "gap_between_the_same_states_with_bare_exchange_eV": 21.1, "band_gap_with_spin_orbit_eV": 10.57, "least_direct_gap_with_spin_orbit_eV": 10.62}, "ground_state": {"method": "r²SCAN", "program": "dft", "energy_above_hull_meV_per_atom": 4, "band_gap_eV": 6.41, "magnetic_order": "none"}, "notes_on_the_results": {"notes": ["Other k-points, in another valley or along a flat band, lie so near an edge in energy that whether the gap is direct is too close to tell. Taken at face value, the valence band is about as high at the zone-boundary point k = (0, 0, 0.5) as at the zone-boundary point k = (1, 0, −0.5), and the conduction band is 0.02 eV higher at the zone-boundary point k = (0.5, 0.5, 0) than at the zone-boundary point k = (1, 0, 0).", "On 36 k-points, with the screening and the empty bands cut off at 100 eV, G₀W₀'s gap is an unconverged 10.69 eV. Extrapolating the mesh, from 18 and 36 points, changes that by −0.02 eV. Extrapolating the basis, by runs with harder PAW files and cutoffs of up to 260 eV on a coarser mesh, and by a remainder that is fitted to higher cutoffs in small cells, changes it by −0.10 eV. An edge lies between the mesh's points, where the correction is interpolated. The numerical error is about ±0.10 eV, mostly from the basis.", "Leaving out phonons usually makes so wide a gap wider than the real one, but G₀W₀ itself can fall short here, and the two errors then partly cancel: against measured gaps with the phonons' narrowing removed, G₀W₀ from r²SCAN was 0.3 eV too narrow in MgO and 0.9 in LiF.", "Spin–orbit coupling changes r²SCAN's gap by under 0.02 eV."]}, "run_times": {"this_property": ["G₀W₀@r²SCAN quasiparticle energies with their ground state, 4 runs (15 atoms): from 10 s (3 k-points, 544 bands, 100 eV screening cutoff) to 53 s (3 k-points, 1,090 bands, 165 eV screening cutoff) on 4 vCPUs (Intel Xeon), summing to 2.4 min.", "G₀W₀@r²SCAN quasiparticle energies with their ground state, 2 runs (15 atoms): 12 s (3 k-points, 2,092 bands, 260 eV screening cutoff) and 28 s (36 k-points, 544 bands, 100 eV screening cutoff) on 16 vCPUs.", "r²SCAN single point with band energies, 2 runs (15 atoms, 48 k-points): 8 s (bands at 1 k-point) and 12 s (bands at 15 k-points) on 4 vCPUs (Intel Xeon).", "r²SCAN+SOC single point with band energies (15 atoms, 48 k-points, with a search for the band edges over many further k-points): 6 s on 16 vCPUs (AMD EPYC).", "Together these used 23 vCPU-minutes."]}}